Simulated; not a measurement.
{"formula": "Bi2PdAuO6", "space_group": "P2_1/c", "property": "band gap and magnetic moments under pressure", "method": {"name": "r²SCAN, from cells of slightly less and more volume with the shape and atoms relaxed, at 0 K", "program": "dft", "known_error": "In our tests of r²SCAN on nine mostly stiff crystals without moments, the gap's dE/d ln V was on average 1.0 eV from the measured one and its dE/dP 7 meV per GPa, though a soft crystal's error per GPa can be many times that, and those tests say nothing of a magnet's slopes."}, "notes": ["The slopes leave out spin–orbit coupling, which can change them.", "The remaining notes are on the crystal's structure and ground state.", "r²SCAN can choose the wrong magnetic order, or give one to a crystal that really has none."], "caution": "Some of these results are doubtful; see the notes after them.", "values": {"gap_slope_with_pressure_meV_per_GPa": null, "gap_slope_with_log_volume_eV": null, "least_direct_gap_slope_with_log_volume_eV": 1.73, "log_moment_slope_with_log_volume": 1.35, "hydrostatic_bulk_modulus_GPa": 81.1}, "structure": {"cell": {"a": 5.528, "b": 5.502, "c": 10.871, "beta": 119.91}, "sites": [["Bi", "4e", 0.2894, 0.0419, 0.7886], ["Pd", "2a", 0, 0, 0], ["Au", "2d", 0.5, 0, 0.5], ["O", "4e", 0.0866, 0.1044, 0.1946], ["O", "4e", 0.3273, 0.7065, 0.0924], ["O", "4e", 0.3228, 0.1798, -0.0035]], "relaxed_in": "r²SCAN", "starting_structure": "a calculated one from the Alexandria database"}, "ground_state": {"method": "r²SCAN", "program": "dft", "energy_above_hull_meV_per_atom": 114, "band_gap_eV": 0.39, "band_gap_with_spin_orbit_eV": 0.36, "magnetic_order": "antiferromagnetic"}, "notes_on_the_results": {"notes": ["With 1% less and more volume (steps of 0.01 in ln V), and the shape and atoms relaxed, in the same magnetic order, the pressure changes by +0.83 and −0.79 GPa, which is a bulk modulus of 81.1 GPa. Each 1% of volume changes a by 0.33%, b by −0.13% and c by 0.61%, and the angles too.", "The r²SCAN gap changes by −35 meV when squeezed and by +28 meV when stretched. Those make no single slope, as the top of the valence bands moves to another k-point when stretched. The squeezed side alone gives a dE/d ln V of 3.47 eV and the stretched side 2.76, and neither counts as a result.", "The least direct gap changes by −18 meV when squeezed and by +17 meV when stretched, so its dE/d ln V is 1.73 eV and its dE/dP is −21.3 meV per GPa.", "The integral of the spin density's size, which is 0.10 μB per atom, changes by −1.40% when squeezed and by +1.30% when stretched, so d ln m/d ln V is 1.35.", "The remaining notes are on the crystal's structure and ground state.", "The ground state's band edges weren't searched for again with spin–orbit coupling, so its gap with that may be too wide.", "Without a U, the gap in r²SCAN of a compound with moments on an open d shell can be several times too narrow."]}, "run_times": {"this_property": ["r²SCAN relaxation in a fixed cell, 9 runs (40 atoms, 64 k-points, spin-polarised): from 61 s (3 steps) to 7.0 min (6 steps) on 16 vCPUs, summing to 28 min.", "r²SCAN single point with band energies, 3 runs (40 atoms, 64 k-points, bands at 23 k-points, spin-polarised): 2.0 to 3.0 min each on 16 vCPUs (Intel Xeon), summing to 7.3 min.", "Together these used 9.5 vCPU-hours."]}}